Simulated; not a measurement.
{"film": "amorphous InGaZnO₄ (cooled at 270 K/ps)", "defect": "an oxygen vacancy", "method": "Plane-wave PAW DFT in VASP 6.6.1, with the potentials In_d, Ga_d_GW, Zn, O and H, at 450 eV, in a periodic amorphous cell of about 72 metal atoms, made self-consistent at the one k-point (¼, ¼, ¼). Each run begins with a rough one in PBEsol, which in a charged cell gives a BRMIX warning, as it starts from neutral atoms. Every run is a single point at a structure that r²SCAN relaxed in our DFT code, in a cell that a learned potential had quenched. A defect's structure is a minimum from a search about one site. It needn't be the lowest there, nor its charge the stable one. The cell has one defect for about 100 O, and a uniform background cancels any charge. Its O are matched to the perfect film's by the least movement, which also names any vacant site, and a distance from the defect is from the nearest of that site and its H. The O K edge is the absorption of X-rays by one O's 1s electron, in the dipole approximation, as the mean of three polarisations. The cell is made self-consistent, without spin, with a whole 1s electron or half of one taken from that O and from the cell, in the meta-GGA r²SCAN or LAK. With that density held, the empty levels are found at four special k-points. A line's energy is its level, plus the cost in total energy of the whole hole in the same functional, plus one constant for each method, which puts crystalline ZnO's highest peak at 537.6 eV, the median of seven published spectra, which span 1.1 eV. Lines are Gaussians, 1 eV wide at half height, and there are no vibrations or excitations of a second electron. Everything is for 528 to 548 eV. The edge is where the cross-section first reaches 0.25 Mb, the mean energy is weighted by it, and a peak is a maximum that stands out by 3% of the highest. An initial-state shift is the depth of r²SCAN's 1s level with no hole, less the mean in the perfect cell. For that, the levels of the half of the atoms that lie furthest from the defect are aligned with the perfect cell's. The O is the hydroxyl's, or at a vacancy the one within 4 Å whose level the vacancy changes most, up or down. It's compared with the O at the same site of the perfect film. A film's spectrum would be the mean over all its O. In, Ga and Zn count as bonded to O within 2.65, 2.35 and 2.5 Å, and to H within 2.45, 2.2 and 2.25, and H to O within 1.3.", "film's_making": "The film is modelled by 8 cubic, periodic and stoichiometric cells of 168 atoms, with no surface and no hydrogen of their own. A learned potential cooled each from a melt, at 270 K/ps from 1,900 to 700 K, at no pressure. r²SCAN relaxed the cells to zero pressure, though a cube keeps a shear stress of about 1 GPa, and aged them: it put a vacancy (neutral, and +2) or a proton at each O, or a hydride beside each metal atom, relaxed, undid that and relaxed again, and kept any form that was over 0.04 eV lower with no O–O or metal–metal bond. A wider search can still find lower ones. A sputtered or ALD film isn't made so, and its structure may differ.", "known_errors": "At three sites in r²SCAN with a whole hole, a 3×3×3 mesh in place of the four k-points changed the cross-section by 1% on average, and moved the edge and peaks by at most 0.1 eV, though a faint peak can come or go. No larger cell was tried, and no second code has repeated a spectrum.", "lab_check": "Six measured peaks of crystalline β-Ga₂O₃, In₂O₃ and Mg(OH)₂ were compared with our nearest ones. On the scale that we had fixed beforehand, from the highest peaks of ZnO and MgO, r²SCAN's with a whole hole were 1.0 eV off on average, or 30% of the peaks' spacing, which misses our bar of 15%. That matched different peaks of MgO, so after seeing the spectra we set the scale here on ZnO alone. On it the miss is 0.5 eV (15%) with a whole hole in either functional, which is no fresh test. Half a hole does as well on the oxides, but gives no separate first peak in the hydroxide. The heights weren't checked, and we found no measured spectrum of a film like these or of a defect.", "series": "O K edges: oxygen vacancies in amorphous InGaZnO₄ (cooled at 270 K/ps)", "cell": {"name": "cell 4, site 84", "atoms_with_no_defect": "In24 Ga24 Zn24 O96", "side_Å": 12.87, "film's_density_g/cm³": 5.75}, "charge": "0", "metals_about_the_vacant_site_in_the_perfect_film": "InGa2Zn", "atoms_within_4_Å_of_the_defect_or_described_below,_by_their_numbers_in_this_cell,_xyz_in_Å": "the vacant site: 0.00 0.00 0.00; Ga 37: 0.74 1.33 0.04; Zn 51: -0.08 -0.55 -1.64; O 89: -0.69 2.01 1.02; Ga 34: -1.98 0.70 1.07; In 20: 2.03 -1.13 0.96; O 110: 1.90 -1.32 -1.11; O 116: 1.90 0.85 1.53; O 155: -2.61 0.19 -0.59; O 78: -1.50 -0.35 2.56; O 136: 1.84 2.47 -0.96; O 102: -1.37 -2.07 -2.07; O 127: 0.93 -2.23 2.24; O 128: -0.14 0.62 -3.29; In 19: -2.86 -1.96 -0.51; O 83: -1.67 -2.97 1.11; Zn 70: 1.35 2.07 -2.81; Zn 56: 3.50 -0.32 -1.74", "about_this_form": ["In r²SCAN this form's highest filled level lies 0.3 to 0.7 eV under the conduction edge. "], "O": "atom 136", "is": "the most changed O within 4 Å", "neighbours_(and_how_many_O_each_metal_has)": "Ga at 1.86 Å (5 O), Ga at 1.87 Å (3 O), Zn at 1.95 Å (5 O)", "from_the_defect_Å": 3.23, "in_the_perfect_film": "Ga at 1.81 Å (4 O), Ga at 1.88 Å (5 O), Zn at 1.97 Å (5 O)", "moved_from_there_Å": 0.18, "initial-state_shift_in_r²SCAN_eV": -0.03, "of_which_the_change_from_the_perfect_film_eV": -0.47, "absorption_in_the_perfect_film": {"cross-section_in_Mb_at_every_0.5_eV_from_528_eV": {"r²SCAN, whole hole": "0.00 0.00 0.00 0.00 0.00 0.00 0.00 0.02 0.06 0.15 0.32 0.63 1.12 1.35 1.22 1.18 1.27 1.05 0.71 0.59 0.52 0.45 0.46 0.51 0.52 0.46 0.45 0.48 0.48 0.44 0.41 0.37 0.35 0.35 0.34 0.35 0.39 0.38 0.36 0.37 0.39", "r²SCAN, half a hole": "0.00 0.00 0.00 0.00 0.00 0.00 0.01 0.03 0.07 0.14 0.24 0.41 0.67 0.98 1.29 1.45 1.49 1.33 1.09 0.89 0.71 0.60 0.59 0.65 0.63 0.58 0.61 0.62 0.57 0.55 0.49 0.44 0.43 0.40 0.40 0.45 0.45 0.42 0.42 0.43 0.39", "LAK, whole hole": "0.00 0.00 0.00 0.00 0.00 0.00 0.00 0.02 0.08 0.17 0.34 0.68 1.15 1.33 1.21 1.21 1.24 0.97 0.66 0.55 0.48 0.42 0.43 0.49 0.51 0.44 0.42 0.44 0.45 0.42 0.39 0.35 0.33 0.34 0.34 0.35 0.39 0.38 0.36 0.37 0.38"}, "peaks_in_eV_(and_Mb)": {"r²SCAN, whole hole": "534.5 (1.35), 535.9 (1.27), 539.8 (0.53), 541.7 (0.49)", "r²SCAN, half a hole": "535.9 (1.49), 539.6 (0.66), 541.3 (0.62), 545.7 (0.46)", "LAK, whole hole": "534.4 (1.33), 535.8 (1.26), 539.8 (0.51)"}, "edge_eV": {"r²SCAN, whole hole": 532.83, "r²SCAN, half a hole": 533.04, "LAK, whole hole": 532.77}, "mean_energy_eV": {"r²SCAN, whole hole": 538.68, "r²SCAN, half a hole": 539.07, "LAK, whole hole": 538.62}}, "absorption_with_the_defect": {"cross-section_in_Mb_at_every_0.5_eV_from_528_eV": {"r²SCAN, whole hole": "0.00 0.00 0.00 0.00 0.00 0.01 0.03 0.07 0.14 0.28 0.49 0.80 0.98 1.00 1.11 1.18 1.05 0.84 0.73 0.60 0.49 0.47 0.51 0.55 0.51 0.49 0.51 0.52 0.53 0.50 0.47 0.45 0.42 0.39 0.38 0.36 0.35 0.34 0.35 0.36 0.34", "r²SCAN, half a hole": "0.00 0.00 0.00 0.00 0.01 0.04 0.06 0.10 0.17 0.26 0.40 0.60 0.80 1.00 1.21 1.30 1.16 1.07 0.98 0.79 0.63 0.56 0.63 0.71 0.70 0.67 0.62 0.63 0.61 0.57 0.56 0.53 0.51 0.49 0.46 0.44 0.42 0.42 0.41 0.38 0.37", "LAK, whole hole": "0.00 0.00 0.00 0.00 0.00 0.01 0.03 0.07 0.16 0.30 0.52 0.83 0.97 1.01 1.15 1.18 0.98 0.77 0.68 0.55 0.44 0.44 0.50 0.54 0.50 0.47 0.48 0.49 0.50 0.47 0.43 0.42 0.41 0.40 0.38 0.36 0.35 0.34 0.35 0.35 0.34"}, "peaks_in_eV_(and_Mb)": {"r²SCAN, whole hole": "535.4 (1.18), 539.5 (0.55), 541.9 (0.53)", "r²SCAN, half a hole": "535.4 (1.31), 539.6 (0.71)", "LAK, whole hole": "535.3 (1.19), 539.5 (0.54), 542.0 (0.50)"}, "edge_eV": {"r²SCAN, whole hole": 532.4, "r²SCAN, half a hole": 532.44, "LAK, whole hole": 532.34}, "mean_energy_eV": {"r²SCAN, whole hole": 538.75, "r²SCAN, half a hole": 539.01, "LAK, whole hole": 538.69}}, "change_from_the_perfect_film_eV": {"edge": {"r²SCAN, whole hole": -0.42, "r²SCAN, half a hole": -0.6, "LAK, whole hole": -0.43}, "mean energy": {"r²SCAN, whole hole": 0.06, "r²SCAN, half a hole": -0.06, "LAK, whole hole": 0.07}}, "run_times": ["r²SCAN ground state, with core levels and field gradients, in VASP, 2 runs (167 to 168 atoms): 773 to 898 s each on 16 vCPUs (Intel Xeon).", "r²SCAN single point with a core hole, and its absorption at that density, in VASP, 2 runs (167 to 168 atoms): 2,317 to 2,728 s each on 16 vCPUs (AMD EPYC, Intel Xeon).", "r²SCAN single point with half a core hole, and its absorption at that density, in VASP, 2 runs (167 to 168 atoms): 2,777 to 3,403 s each on 16 vCPUs (Intel Xeon).", "LAK single point with a core hole, and its absorption at that density, in VASP, 2 runs (167 to 168 atoms): 2,436 to 2,871 s each on 16 vCPUs (AMD EPYC, Intel Xeon).", "LAK ground state, with core levels and field gradients, in VASP, 2 runs (167 to 168 atoms): 658 to 838 s each on 16 vCPUs (AMD EPYC)."]}